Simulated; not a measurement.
{"formula": "LaPt2SnSi", "space_group": "P4/nmm", "property": "orbital make-up of the electronic states", "method": {"name": "r²SCAN, with Löwdin's projections of the states", "program": "our DFT code", "known_error": "In our tests on 61 crystals, our DFT code and VASP agreed within 0.05 eV on a centre and 1 point on a share nine times in ten, but another choice of orbitals often changes a share by 10 to 60% of itself, and typically moves a centre by 0.1 eV, or by 0.3 for an early metal's d and 0.7 for a metal's p."}, "notes": ["Our DFT code projects the states on free atoms' orbitals, made orthogonal by Löwdin's method, and our own script averages over energy, so counts and shares are approximate.", "A shell's centre is the mean energy of the middle 80% of its filled states, over all its element's atoms, and its marks are the means around their 10% and 90% points. Its count includes its share of the bonds, so a formally empty shell has one too.", "Energies are from the Fermi level, and states are counted down to −12 eV, or −17 for La 5d, Sn 5s, Sn 5p and Si 3p. A shell may have gaps between its marks, so its centre is a mean and needn't be a level. Weight in a distant band can pull a mark far out, and the centre too.", "Densities of states are of both spins, and are converged to about 5%, except beside narrow peaks and in dips. Those at the Fermi level are averaged over about 0.1 eV, so beside a steep edge they take in its tail.", "The rest of the states lies in shells that aren't named, such as most elements' outer s, or in no orbital, as between the atoms. Most metals' empty p shells aren't projected on, so their neighbours' counts and shares take in part of that weight.", "The d shell of La is wide enough to take in part of the neighbours' states, so its weight in the filled states and at the Fermi level can be too high.", "The f shell of La is empty in the free atom, so its count is mixed in from other states, and its weight in the filled states and at the Fermi level depends much on the projection.", "These states are calculated without spin–orbit coupling, which would split Pt 5d and Sn 5p."], "structure": {"origin_choice": 2, "cell": {"a": 4.379, "c": 10.595}, "sites": [["La", "2c", 0.25, 0.25, 0.2334], ["Pt", "2a", 0.75, 0.25, 0], ["Pt", "2c", 0.25, 0.25, 0.6608], ["Sn", "2b", 0.75, 0.25, 0.5], ["Si", "2c", 0.25, 0.25, 0.8853]], "relaxed_in": "r²SCAN", "starting_structure": "a calculated one from the Open Quantum Materials Database"}, "values": {"filled_shells": {"La 5d": {"electrons_per_atom": 2.1, "centre_eV": -2.87, "lower_mark_eV": -7.7, "upper_mark_eV": -0.3}, "La 4f": {"electrons_per_atom": 0.2, "centre_eV": -2.35, "lower_mark_eV": -5.4, "upper_mark_eV": -0.3}, "Pt 5d": {"electrons_per_atom": 9.0, "centre_eV": -3.91, "lower_mark_eV": -5.7, "upper_mark_eV": -2.0}, "Sn 5s": {"electrons_per_atom": 1.4, "centre_eV": -7.91, "lower_mark_eV": -10.7, "upper_mark_eV": -2.1}, "Sn 5p": {"electrons_per_atom": 2.7, "centre_eV": -3.75, "lower_mark_eV": -8.0, "upper_mark_eV": -0.8}, "Si 3p": {"electrons_per_atom": 2.8, "centre_eV": -4.03, "lower_mark_eV": -6.3, "upper_mark_eV": -0.6}}, "states_at_the_fermi_level_per_eV_per_atom": 0.54, "mean_states_per_eV_per_atom_in_ranges_from_the_fermi_level": {"−1.5 to 0 eV": 0.52, "−0.3 to 0 eV": 0.48, "0 to 0.3 eV": 0.56, "0 to 1.5 eV": 0.4}, "shares_at_the_fermi_level_percent": {"La 5d": 28, "Pt 5d": 25, "Si 3p": 19, "Sn 5p": 11, "La 4f": 4, "Sn 5s": 3, "the rest": 10}, "states_at_the_fermi_level_per_eV_per_atom_of_its_element": {"La 5d": 0.77, "La 4f": 0.1, "Pt 5d": 0.34, "Sn 5s": 0.085, "Sn 5p": 0.29, "Si 3p": 0.5}}, "ground_state": {"method": "r²SCAN", "program": "our DFT code", "energy_above_hull_meV_per_atom": 0, "magnetic_order": "none"}, "notes_on_the_results": {"notes": ["Within 1.5 eV of the Fermi level the density of states, per eV and atom and averaged over about 0.1 eV, is highest (0.69) at −0.95 eV. Within 1.5 eV of the Fermi level it is lowest (0.19) at the upper end of that range."]}, "run_times": {"this_property": ["Our DFT code, r²SCAN single point with density of states (10 atoms, 256 k-points, 1,575-point k-mesh for the density of states): 23 s on 16 vCPUs (AMD EPYC)."]}}